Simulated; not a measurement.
{"formula": "Nb4Co5Bi5", "space_group": "I-4", "property": "effective masses", "method": {"name": "r²SCAN without spin–orbit coupling or phonons, as the bare bands' conductivity masses, averaged over each edge's carriers at 300 K", "program": "The DFT code and BoltzTraP2 26.3.1", "known_error": "We have no test on the edges of a gap that may lie between d levels, whose masses depend strongly on the functional."}, "notes": ["A carrier's mass is the harmonic mean over directions.", "The distance to the next band is the least at one k-point, among the states within 0.1 eV of the edge.", "Spin–orbit coupling on its heavy atoms can change the masses markedly.", "Coordinates of k are in the reciprocal axes of the conventional cell.", "The remaining notes are on the crystal's structure and ground state.", "r²SCAN puts the magnetic metals Cr, Fe and Co too low in energy beside many of their compounds, so one that has been made can seem unstable, most of all where that element is among its competing phases."], "caution": "The crystal's structure or ground state is in some doubt; see the notes after the results.", "values": {"electron_mass_mₑ": 1.9, "electron_masses_by_direction_mₑ": {"in the ab plane": 2.2, "along c": 1.6}, "electron_density_of_states_mass_mₑ": 3.3, "effective_density_of_conduction_states_at_300_K_per_cm3": 1.5e+20, "conduction_bottom_at": "zone-boundary point k = (1, 0, 0)", "distance_to_the_next_conduction_band_eV": 0.02, "hole_mass_mₑ": 2.1, "hole_masses_by_direction_mₑ": {"in the ab plane": 3.2, "along c": 1.3}, "hole_density_of_states_mass_mₑ": 6.1, "effective_density_of_valence_states_at_300_K_per_cm3": 3.7e+20, "valence_top_at": "zone-boundary point k = (0.5, 0, 0.5)", "distance_to_the_next_valence_band_eV": 0.01}, "structure": {"cell": {"a": 9.466, "c": 6.047}, "sites": [["Nb", "8g", 0.0947, 0.198, 0.2582], ["Co", "2a", 0, 0, 0], ["Co", "8g", 0.1074, 0.7162, 0.4715], ["Bi", "2c", 0, 0.5, 0.25], ["Bi", "8g", 0.0888, 0.2226, 0.7603]], "relaxed_in": "r²SCAN", "starting_structure": "a calculated one from the Open Quantum Materials Database"}, "ground_state": {"method": "r²SCAN", "program": "dft", "energy_above_hull_meV_per_atom": 67, "magnetic_order": "none"}, "notes_on_the_results": {"notes": ["The remaining notes are on the crystal's structure and ground state.", "Spin–orbit coupling narrows the gap in r²SCAN little, if at all. In our tests on such compounds of Pb, Bi or Po, that gap was typically 20 to 30% narrower than HSE06's, which may itself be too wide."]}, "run_times": {"this_property": ["r²SCAN single point with band energies, 2 runs (14 atoms, 32 k-points): 24 s (bands at 31 k-points) and 38 s (bands at 53 k-points) on 4 vCPUs (AMD EPYC).", "r²SCAN single point with band energies, 4 runs (14 atoms, 32 k-points): from 27 s (bands at 259 k-points) to 70 s (bands at 320 k-points) on 16 vCPUs (AMD EPYC), summing to 3.4 min.", "BoltzTraP2, band interpolation and Boltzmann transport (14 atoms, 12 bands, 513 irreducible k-points): 20 s on 4 vCPUs (AMD EPYC).", "Together these used 59 vCPU-minutes."]}}